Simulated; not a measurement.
{"formula": "CaMg2Se3", "space_group": "Immm", "property": "band gap under pressure", "method": {"name": "r²SCAN, from cells of slightly less and more volume with the shape and atoms relaxed, at 0 K", "program": "dft", "known_error": "In our tests of r²SCAN on nine mostly stiff crystals without moments, the gap's dE/d ln V was on average 1.0 eV from the measured one and its dE/dP 7 meV per GPa, though a soft crystal's error per GPa can be many times that."}, "notes": ["The remaining notes are on the crystal's structure and ground state.", "The gap in r²SCAN is typically 20 to 30% too narrow, by our tests."], "caution": "Some of these results are doubtful; see the notes after them.", "values": {"gap_slope_with_pressure_meV_per_GPa": null, "gap_slope_with_log_volume_eV": null, "least_direct_gap_slope_with_log_volume_eV": -4.29, "hydrostatic_bulk_modulus_GPa": 59.9}, "structure": {"cell": {"a": 3.962, "b": 5.699, "c": 11.921}, "sites": [["Ca", "2a", 0, 0, 0], ["Mg", "4i", 0, 0, 0.333], ["Se", "2d", 0.5, 0, 0.5], ["Se", "4j", 0.5, 0, 0.1786]], "relaxed_in": "r²SCAN", "starting_structure": "a calculated one from the Alexandria database"}, "ground_state": {"method": "r²SCAN", "program": "dft", "energy_above_hull_meV_per_atom": 38, "band_gap_eV": 2.94, "magnetic_order": "none"}, "notes_on_the_results": {"notes": ["With 2% less and more volume (steps of 0.02 in ln V), and the shape and atoms relaxed, the pressure changes by +1.25 and −1.15 GPa, which is a bulk modulus of 59.9 GPa. Each 1% of volume changes a by 0.32%, b by 0.36% and c by 0.32%.", "The r²SCAN gap changes by +37 meV when squeezed and by −63 meV when stretched. Those make no single slope, as the bottom of the conduction bands moves to another k-point when stretched. The squeezed side alone gives a dE/d ln V of −1.83 eV and the stretched side −3.17, and neither counts as a result.", "The least direct gap changes by +84 meV when squeezed and by −87 meV when stretched, so its dE/d ln V is −4.29 eV and its dE/dP is 71.6 meV per GPa."]}, "run_times": {"this_property": ["r²SCAN relaxation in a fixed cell, 5 runs (6 atoms, 320 k-points): from 12 s (1 step) to 24 s (4 steps) on 4 vCPUs (AMD EPYC), summing to 83 s.", "r²SCAN relaxation in a fixed cell (6 atoms, 320 k-points, 1 step): 5 s on 16 vCPUs (AMD EPYC).", "r²SCAN single point with band energies, 3 runs (6 atoms, 64 k-points, bands at 58 k-points): 8 to 9 s each on 4 vCPUs (AMD EPYC), summing to 25 s.", "Together these used 8.5 vCPU-minutes."]}}